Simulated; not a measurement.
{"material": "amorphous C₆₂Si₃₈ at 2.567 g/cm³", "family": "covalent amorphous films", "design": {"base": "C", "second": "Si", "second_percent": 38, "third": null, "third_percent": 0, "fourth": null, "fourth_percent": 0, "packing": 95}, "nominal_atomic_percent": {"C": 62.0, "Si": 38.0}, "method": "One cell of this glass, which learned potentials quenched from the melt and DFT then relaxed. One cell's values scatter about the glass's. Springs hindered gas molecules from forming while it was hot, and where there is Si they also hinder any O from bonding to C or H. The density is an input. So fast a quench leaves far more dangling bonds than a real film has, and the composition may really crystallise or unmix. VASP then calculated the cells in r²SCAN+rVV10 at one k-point, without spin. A cell counts as relaxed if no force is over 0.15 eV/Å. A learned potential proposes how the ions follow a strain or a field, and directions in which it slides are pinned. That can leave one cell's modulus a fifth too high. The moduli are Voigt's averages, an upper bound. Neighbours are counted within 0.4 Å of the sum of their covalent radii but not across four-membered rings, and their means are over the atoms other than hydrogen. The mean bond length averages each kind of bond's median, and leaves out bonds to hydrogen. The formation energy is from the elements' crystals and molecules, whose runs had their own cutoff and k-meshes, with no correction. The electrons' responses are plain r²SCAN's. The spectrum is of independent electrons on a finer mesh, with the empty bands raised by HSE06's shift. The index is at 633 nm, from ε∞ in a finite field, with that spectrum's dispersion. A defect's absorption can pull a cell's index below √ε∞.", "check_against_measurements": {"summary": "Against measurements on deposited films, at their measured densities, this method's mean error, and its root-mean-square error in a change, were: Young's modulus 15% high and 31% (9 cases, and 4 with no value); index 31% high and 76% (10 cases, and 7 with no value); dielectric constant κ 4% low and 23% (13 cases, and 1 with no value). Over amorphous materials of all sorts, they were 1% high and 2% for 50 bond lengths, and 1% high and 13% for 53 coordination numbers. The index did no better than predicting no change. No formation energy or thermal conductivity was compared.", "properties": {"Young's modulus": {"bar": "missed, with an error in a change of 31%, against a bar of 22% and 143% for predicting no change", "least_change_taken_as_resolved": "37%"}, "dielectric constant κ": {"bar": "missed, with an error in a change of 23%, against a bar of 15% and 40% for predicting no change", "least_change_taken_as_resolved": "27%"}, "mean bond length": {"bar": "missed, with an error in a change of 2.7% among films, against a bar of 2% and 22% for predicting no change", "least_change_taken_as_resolved": "4%"}, "mean coordination number": {"bar": "missed, with an error in a change of 13% (15% among films), against a bar of 10% and 69% for predicting no change", "least_change_taken_as_resolved": "17%"}}, "failed": {"refractive index": "an error in a change of 76%, against a bar of 3.5% and 18% for predicting no change"}}, "atoms_in_the_cell": {"C": 62, "Si": 38}, "density_g_per_cm3": 2.567, "youngs_modulus_gpa": 238.521, "mean_coordination": 3.64, "mean_bond_length_angstrom": 1.832, "formation_energy_ev_per_atom": 0.383, "pressure_gpa": -7.623, "bulk_modulus_gpa": 124.274, "shear_modulus_gpa": 101.059, "failures": [], "structure_from_the_learned_potential": {"cubic_cell_side_angstrom": 10.544, "positions_angstrom": {"C": [[3.375, 4.944, 2.707], [6.341, 1.041, 9.968], [9.911, 9.737, 7.917], [0.614, 7.647, 6.452], [8.235, 4.673, 6.245], [0.454, 2.067, 9.221], [4.796, 6.942, 9.845], [2.18, 4.479, 0.007], [0.815, 4.604, 3.602], [6.145, 6.586, 9.126], [3.445, 0.594, 4.007], [9.32, 8.402, 2.913], [8.861, 7.136, 8.223], [1.783, 3.721, 7.24], [7.958, 4.124, 3.848], [4.549, 4.792, 1.813], [7.092, 1.196, 5.48], [10.034, 7.248, 3.535], [8.754, 4.062, 5.054], [7.988, 8.448, 5.832], [6.762, 10.288, 1.446], [7.172, 0.175, 9.255], [4.739, 8.201, 4.489], [10.45, 1.012, 2.803], [4.403, 1.454, 6.334], [7.439, 5.021, 1.182], [0.848, 3.038, 6.519], [10.27, 1.738, 1.563], [6.141, 7.429, 2.428], [10.505, 1.449, 4.23], [5.363, 4.107, 9.303], [4.603, 1.009, 4.953], [5.73, 8.4, 3.444], [6.894, 8.481, 6.651], [6.462, 2.236, 1.619], [5.997, 0.788, 4.61], [6.17, 5.331, 5.11], [8.862, 4.6, 9.285], [3.927, 6.215, 6.932], [6.808, 1.718, 6.758], [9.777, 7.343, 9.457], [3.204, 5.584, 3.901], [7.645, 9.439, 9.801], [9.458, 0.509, 7.182], [8.652, 5.953, 1.426], [0.432, 9.725, 0.523], [5.464, 1.845, 7.178], [3.533, 8.794, 1.46], [0.723, 6.283, 7.27], [1.489, 9.2, 3.804], [9.344, 2.647, 1.063], [2.692, 0.843, 0.09], [1.828, 5.617, 4.499], [6.766, 4.906, 3.915], [1.119, 5.518, 10.318], [4.27, 9.4, 7.554], [3.311, 1.592, 9.294], [6.829, 5.07, 6.332], [6.49, 0.971, 0.87], [1.722, 0.219, 6.743], [7.048, 9.087, 0.61], [2.128, 8.385, 8.995]], "Si": [[8.987, 0.637, 5.314], [3.365, 0.491, 7.555], [8.347, 9.266, 4.238], [4.894, 2.946, 1.78], [1.665, 0.296, 4.824], [9.836, 5.748, 10.479], [6.113, 5.579, 2.341], [5.516, 5.371, 7.769], [8.074, 1.334, 8.101], [2.161, 5.401, 6.518], [5.085, 8.089, 0.842], [3.041, 1.65, 2.0], [0.802, 1.01, 0.177], [3.315, 9.259, 3.252], [9.809, 5.64, 2.963], [7.223, 7.937, 8.458], [3.782, 7.808, 8.326], [9.638, 9.168, 9.732], [2.324, 9.397, 0.149], [9.308, 2.818, 9.667], [9.33, 5.428, 7.635], [4.1, 5.11, 10.467], [7.89, 3.345, 1.969], [7.94, 7.76, 1.745], [0.023, 3.3, 4.813], [1.167, 9.17, 7.509], [0.453, 1.461, 7.433], [0.154, 9.693, 2.427], [2.034, 3.078, 9.124], [4.514, 6.355, 5.087], [1.964, 3.919, 2.086], [0.941, 7.491, 4.576], [1.033, 6.848, 9.088], [5.235, 9.045, 6.136], [6.491, 10.122, 3.267], [7.033, 4.983, 9.876], [5.135, 2.228, 9.05], [9.454, 8.226, 6.903]]}}, "structure_relaxed_by_dft": {"cubic_cell_side_angstrom": 10.544, "positions_angstrom": {"C": [[3.367, 4.945, 2.708], [6.301, 1.011, 9.961], [9.932, 9.746, 7.95], [0.655, 7.674, 6.469], [8.219, 4.679, 6.237], [0.444, 2.06, 9.221], [4.793, 6.937, 9.858], [2.192, 4.487, 10.508], [0.809, 4.61, 3.614], [6.156, 6.58, 9.14], [3.447, 0.604, 4.028], [9.318, 8.433, 2.934], [8.856, 7.123, 8.206], [1.791, 3.726, 7.257], [7.895, 4.053, 3.867], [4.546, 4.772, 1.799], [7.101, 1.219, 5.489], [10.055, 7.263, 3.546], [8.721, 4.043, 5.048], [8.006, 8.438, 5.839], [6.807, 10.268, 1.439], [7.14, 0.145, 9.247], [4.726, 8.243, 4.45], [10.491, 1.015, 2.793], [4.409, 1.472, 6.337], [7.438, 5.005, 1.184], [0.821, 3.076, 6.532], [10.265, 1.722, 1.554], [6.19, 7.406, 2.483], [10.525, 1.445, 4.244], [5.356, 4.11, 9.293], [4.614, 1.033, 4.956], [5.753, 8.405, 3.431], [6.884, 8.442, 6.623], [6.431, 2.219, 1.587], [6.007, 0.826, 4.6], [6.147, 5.326, 5.117], [8.844, 4.58, 9.27], [3.933, 6.242, 6.941], [6.812, 1.74, 6.768], [9.774, 7.335, 9.448], [3.207, 5.581, 3.912], [7.624, 9.41, 9.785], [9.446, 0.521, 7.191], [8.683, 5.915, 1.418], [0.435, 9.701, 0.517], [5.467, 1.861, 7.181], [3.554, 8.786, 1.47], [0.733, 6.303, 7.279], [1.497, 9.206, 3.809], [9.348, 2.654, 1.08], [2.688, 0.822, 0.069], [1.828, 5.622, 4.518], [6.73, 4.865, 3.925], [1.129, 5.536, 10.326], [4.293, 9.431, 7.546], [3.303, 1.576, 9.289], [6.809, 5.073, 6.339], [6.485, 0.938, 0.861], [1.704, 0.239, 6.732], [7.015, 9.037, 0.594], [2.152, 8.399, 8.997]], "Si": [[8.992, 0.65, 5.339], [3.352, 0.501, 7.543], [8.362, 9.273, 4.253], [4.852, 2.926, 1.753], [1.663, 0.314, 4.819], [9.822, 5.741, 10.452], [6.105, 5.556, 2.346], [5.508, 5.388, 7.777], [8.067, 1.334, 8.128], [2.162, 5.398, 6.529], [5.125, 8.11, 0.827], [2.96, 1.637, 2.014], [0.785, 0.984, 0.159], [3.306, 9.287, 3.253], [9.911, 5.68, 2.894], [7.225, 7.924, 8.454], [3.805, 7.817, 8.331], [9.633, 9.159, 9.746], [2.334, 9.386, 0.141], [9.31, 2.816, 9.682], [9.323, 5.423, 7.631], [4.096, 5.122, 10.455], [7.867, 3.334, 1.977], [7.977, 7.734, 1.736], [0.01, 3.319, 4.818], [1.184, 9.194, 7.53], [0.444, 1.477, 7.429], [0.18, 9.69, 2.426], [2.036, 3.063, 9.124], [4.512, 6.373, 5.085], [1.951, 3.926, 2.105], [0.959, 7.506, 4.597], [1.039, 6.876, 9.093], [5.229, 9.043, 6.112], [6.514, 10.143, 3.247], [7.031, 4.979, 9.877], [5.121, 2.226, 9.057], [9.476, 8.244, 6.926]]}}, "run_times": ["melt and quenches on learned NEPs in LAMMPS, and an anneal on PET-MAD-S 1.6, 6 runs (100 atoms): 4,078 to 6,908 s each on 4 vCPUs (AMD EPYC).", "r²SCAN+rVV10 relaxation in VASP, 6 runs (100 atoms): 266 to 499 s each on 16 vCPUs (AMD EPYC, Intel Xeon).", "r²SCAN response to a field in VASP, 3 runs (100 atoms): 971 to 2,431 s each on 16 vCPUs (AMD EPYC, Intel Xeon).", "r²SCAN+rVV10 force constants in VASP, 3 runs (100 atoms): 642 to 882 s each on 16 vCPUs (AMD EPYC).", "r²SCAN+rVV10 elastic constants in VASP, 6 runs (100 atoms): 564 to 854 s each on 16 vCPUs (AMD EPYC, Intel Xeon).", "HSE06 levels in VASP, 4 runs (100 atoms): 52 to 94 s each on 16 vCPUs (AMD EPYC, Intel Xeon).", "r²SCAN optical spectrum in VASP, 4 runs (100 atoms): 338 to 485 s each on 16 vCPUs (AMD EPYC, Intel Xeon).", "r²SCAN response to a field in VASP, with no result: 65 s on 16 vCPUs (AMD EPYC)."]}